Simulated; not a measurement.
{"formula": "Ra2VF6", "space_group": "P2_1/c", "property": "a calculation that gave no result", "of": {"calculation": "magnetocrystalline anisotropy", "settings": {"functional": "r2SCAN", "self-consistent": false}}, "method": {"name": "magnetocrystalline anisotropy, for the crystal as relaxed in r²SCAN+U (U = 1 eV on V)", "program": "dft"}, "notes": ["The remaining notes are on the crystal's structure and ground state.", "Nearly all the compounds of Ra from which the hull is built are copies of like elements' compounds, so a missing competing phase is likelier than usual.", "In our tests on five chlorides and bromides, the gap in r²SCAN with a U was up to 1.5 eV too narrow. We have tested no fluoride, whose gap may be several eV too narrow.", "r²SCAN+U can choose the wrong magnetic order, or give one to a crystal that really has none."], "caution": "The crystal's structure or ground state is in some doubt; see the notes after the results.", "structure": {"cell": {"a": 5.554, "b": 7.177, "c": 9.607, "beta": 120.07}, "sites": [["Ra", "4e", 0.2855, 0.0954, 0.7332], ["V", "2a", 0, 0, 0], ["F", "4e", 0.1612, 0.0366, 0.2444], ["F", "4e", 0.1888, 0.7358, 0.0571], ["F", "4e", 0.3497, 0.144, 0.0362]], "relaxed_in": "r²SCAN+U (U = 1 eV on V)", "starting_structure": "a guess, made by putting other elements into another crystal's structure, with its cell estimated from like compounds, by learned potentials and a fit to DFT's volumes"}, "ground_state": {"method": "r²SCAN+U", "program": "dft", "energy_above_hull_meV_per_atom": 34, "magnetic_order": "ferromagnetic", "kind_of_order_is_decided_in_this_method": false}, "notes_on_the_results": {"notes": ["The anisotropy is not settled, since second variation comes out unstable, and self-consistent runs alone aren't made for an order of so low a symmetry. The finest k-mesh has 36 points, with a smearing of 0.05 eV. An unstable response may be the method's fault, or the calculated collinear order may be no minimum.", "The remaining notes are on the crystal's structure and ground state.", "The magnetic order is undecided, since the lowest states are too close to rank with confidence.", "The gap depends on the order: in r²SCAN+U and on the same k-points, another state, with opposed spins and no net moment, has a gap that is 0.06 eV wider."]}, "run_times": {"this_calculation": ["r²SCAN single point with force-theorem magnetic anisotropy, stopped by an error, 3 runs (18 atoms, 36 k-points, spin-polarised): 23 to 79 s each on 16 vCPUs, summing to 2.3 min.", "r²SCAN single point (18 atoms, 36 k-points, spin-polarised): 1.7 min on 4 vCPUs (Intel Xeon).", "pymatgen, Ewald sums of magnetic dipoles: 1 s on 4 vCPUs (AMD EPYC).", "Together these used 44 vCPU-minutes."]}}